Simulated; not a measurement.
{"defect": "a dangling bond on Si, backed by one Ge, one O and one Si", "passivant": "P in place of the Si", "place": "0.6 Å into the Si₀.₅Ge₀.₅ from interface 1, the upper (001) face of Si₀.₅Ge₀.₅ under SiO₂", "stack": "HfO₂/SiO₂ on Si₀.₅Ge₀.₅(001)", "series": ["one dangling bond's passivants (at H102, a dangling bond on Si, backed by one Ge, one O and one Si) in a stack of HfO₂/SiO₂ on Si₀.₅Ge₀.₅(001), by the passivant", "P in place of the Si on the dangling bonds in a stack of HfO₂/SiO₂ on Si₀.₅Ge₀.₅(001)", "P in place of the X (X is the site's own atom), at the dangling bond that H102 leaves in a stack of HfO₂/SiO₂ on Si(001), and in stacks of the same bonding, by the channel's share of Ge"], "model": "The clean cell has 289 atoms and is 10.9 × 10.9 Å in the plane. It repeats 16 Å of Si₀.₅Ge₀.₅, 6 Å of amorphous SiO₂, 10 Å of amorphous HfO₂ and 6 Å of amorphous SiO₂, with no vacuum. The cell is a periodic stack of 16 Å of Si₀.₅Ge₀.₅(001), at Si's r²SCAN lattice in the plane, and 10 Å of amorphous HfO₂, of about 9.5 g/cm³, with 6 Å of amorphous SiO₂ between them on each side. The alloy is ordered, and its outermost plane on each face is all Si. The channel's two faces have 24 Si–O and 4 Si–H bonds, and 2 Si–Si between their own atoms. The film has just enough oxygen to close every shell. The learned potentials NEP89 and PET-MAD melted the film and cooled it over about 160 ps, with restraints that kept the faces' chosen bonds, the layers and a small dipole, and kept it from crystallising. It was chosen from several such quenches for a clean gap and a weak field in the channel, in r²SCAN, as HfO₂/SiO₂ on Si(001), whose elements were then changed. r²SCAN made and undid 12 defects in it, to let it settle, and relaxed its atoms and its period. A real interface has many local structures, and this is only one model.", "method": "Plane-wave PAW DFT in our DFT code, with waves that fade out about a cutoff of 510 eV and end at 561, the one k-point (¼, ¼, ¼) and 0.01 eV of Gaussian smearing. The meta-GGA r²SCAN and the screened hybrid HSE06 each relaxed all the atoms, at a fixed lattice. The learned potential PET-MAD, which knows no charge, relaxed 12 starts of the bare defect and 16 with the passivant, and proposed their forms. Rough neutral single points, and then the relaxed states' orbitals, suggested which charges could be stable with the Fermi level between about -1.6 and 2.5 eV on HSE06's scale below. No charge past ±4 was tried, nor past ±2 in a cell that differs from the clean one only by an O atom or an added H. r²SCAN relaxed the likeliest forms, and any that were built by rule, with the charge +1, 0 or −1 when bare and +1, 0, −1 or −2 with the passivant. HSE06 relaxed the lowest of them, and further starts. Each charge's lowest state was then solved again with a free spin and a search for lower electronic states. A charge counts only if it stays at the defect, and its periodic images are removed by this study's own solution of Komsa and Pasquarello's model for layered dielectrics. The single points are only of the charges that HSE06 holds. So small a cell can't show a shallow level. A layer's band edges are calculated apart, in the same functional on a k-mesh, and lined up by the potential at its inner atoms. They are the bulk material's, and lack a thin layer's confinement, though a monolayer's are those of the lone sheet. A crystal's have r²SCAN's shift from spin–orbit coupling, which nothing else has, and a glass's lie in the tails of its bands. No energy has vibrations or temperature.", "known_errors": "Against 10 measured activation energies of H₂'s reaction with dangling bonds and of the H's loss, with zero-point terms, HSE06 was 0.35 eV off on average (16% of their size). That missed our marks, but beat predicting no change between like cases. The others' mean misses were: HISS 0.36 eV (17%), r²SCAN 0.39 eV (18%). At the Si and Ge of a channel, its barriers counted from H₂ in the gas were on average 0.33 eV too low (21%), and its energies to free an H atom 0.48 eV too high (18%). Some of the measured barriers count from H₂ dissolved in the oxide, which could move that first error by 0.1 eV (6%) either way. Those are all in Si, SiGe, SiC or SiO₂, and no other material's, passivant's or step's energy was checked. r²SCAN's anharmonic X–H stretches were on average 2.6% from 12 measured ones, some of them on free surfaces. That failed our check, as it did no better between like cases than predicting no change. Against 10 measured levels of dangling bonds at Si and SiC under SiO₂, HSE06 was 0.58 eV off on average (28% of the gap). That failed our check, as it did no better between like cases than predicting no change. On Si its +1/0 levels were on average 0.31 eV too low (28%), and its 0/−1 levels 0.13 eV too high (12%). On SiC those of a C adatom over a second-layer C, which may not be the measured centre, were 2.01 eV too high (62%). Against 46 measured levels of main-group defects in bulk crystals, placed in the middle of such stacks' channels, HSE06 gave a value for 43, and was 0.13 eV off on average (7% of the gap). That missed our marks, but beat predicting no change between like cases. Against 24 measured levels of transition metals placed likewise, HSE06 was 0.18 eV off on average (13% of the gap). That passed our check. Against 9 measured levels in insulators, which are less surely assigned, HSE06 gave a value for 7, and was 0.54 eV off on average (8% of the insulator's calculated gap), mostly too low. That missed our marks, but beat predicting no change between like cases. Against 36 measured valence offsets at insulators, HSE06 was 0.73 eV off on average (36% of their size), mostly too low. That missed our marks, but beat predicting no change between like cases. HSE06's isotropic hyperfine couplings were a median of 22% from 9 measured ones. That missed our marks, but beat predicting no change between like cases. This stack's HSE06 barrier for holes from amorphous HfO₂ into amorphous SiO₂, as a mean over its interfaces, is 0.54 eV (53%) under the median of 2 laboratories' measurements. This stack's HSE06 barrier for electrons from Si₀.₅Ge₀.₅ into amorphous SiO₂, as a mean over its interfaces, is 0.75 eV (24%) under one laboratory's measurement. A 4×4 k-mesh moved r²SCAN's formation energies of seven defects by up to 0.03 eV (about 1%) in a stack on Si that is 12 Å wide, and a Si vacancy's by 0.18 eV (about 5%) in one of 11 Å. The search for forms had one round unless the method says two, and it can miss a lower one, above all in a glass. After one round, a harder search put some charge over 0.1 eV lower in r²SCAN in 18 of 70 random defects, by 0.55 eV on average (19% of those formation energies) and up to 1.3. After two, a third round did so in 8 of 50 others, by 0.47 eV on average (23% of those formation energies) and up to 1.0. A state with fewer than two unpaired electrons had our DFT code's light search for lower electronic states, and its standard one lowered none of 180 such states. In 139 defects, VASP's r²SCAN levels on the same structures differed by 0.02 eV on average (0.8% of the first layer's HSE06 gap). In 73 cases drawn at random, a wider search from another seed found a passivated form over 0.1 eV lower in r²SCAN for 21, by up to 3.44 eV (74% of its binding energy). In 69 cases, VASP's r²SCAN binding energy on the same structures differed by 0.03 eV on average (0.5%).", "notes": ["Bare: At a level outside the gap of Si₀.₅Ge₀.₅, one of the two charges would in time give its carrier to those bands. It stays at the defect here, since this thin cell's gap is wider or its own atoms hold it.", "With the passivant: Other charges were tried only in r²SCAN, which gave none that HSE06 took up. This cell can't show a shallow level."], "conventions": "Edges, levels and orbitals count from each functional's own valence edge of Si₀.₅Ge₀.₅, where that layer comes nearest to the bare defect. A built-in field makes that edge vary with depth, which moves any energy that changes the charge. A binding energy is what it takes to remove the passivant, and a reaction energy is negative where passivation gives energy off. A solid element has its r²SCAN structure, a dense k-mesh, and no spin unless it's Cr, Mn, Fe, Co or Ni. An energy at an edge or at mid-gap has the Fermi level there in Si₀.₅Ge₀.₅, and each defect in its lowest held charge. Atoms keep their numbers in the clean stack, added ones follow those, and z runs across the layers. Each near atom is at its periodic image nearest the defect, so a bond may cross the cell's edge. An IAO charge is an atom's charge in our DFT code's intrinsic atomic orbitals.", "band_edges_eV": {"HSE06": {"Si₀.₅Ge₀.₅": {"valence": 0.0, "conduction": 0.74}, "amorphous SiO₂": {"valence": -4.49, "conduction": 2.98}, "amorphous HfO₂": {"valence": -3.71, "conduction": 1.85}}, "HISS": {"Si₀.₅Ge₀.₅": {"valence": 0.0, "conduction": 0.98}, "amorphous SiO₂": {"valence": -5.02, "conduction": 3.52}, "amorphous HfO₂": {"valence": -4.18, "conduction": 2.18}}, "TASK": {"Si₀.₅Ge₀.₅": {"valence": 0.0, "conduction": 0.72}, "amorphous SiO₂": {"valence": -4.26, "conduction": 4.24}, "amorphous HfO₂": {"valence": -3.42, "conduction": 1.9}}, "r²SCAN": {"Si₀.₅Ge₀.₅": {"valence": 0.0, "conduction": 0.42}, "amorphous SiO₂": {"valence": -3.86, "conduction": 2.5}, "amorphous HfO₂": {"valence": -3.15, "conduction": 1.29}}, "G₀W₀ from HSE06, in the bulk crystal, on HSE06's scale, with no like correction to the defect's levels": {"known_error": "G₀W₀'s edges aren't shown to be better than the hybrids'. It has no vertex terms or vibrations, its gap of Si is 1.41 eV, or 26% over the 1.12 measured at room temperature, and a start from r²SCAN made seven crystals' gaps 6 to 15% narrower.", "Si₀.₅Ge₀.₅": {"valence": -0.55, "conduction": 0.43}}}, "reaction_energy_at_mid-gap_eV": {"exchanging atoms with black P and Si": {"HSE06": -0.3, "HISS": -0.28, "r²SCAN": -0.2}}, "effect on the gap of Si₀.₅Ge₀.₅": {"bare, it is neutral across the gap; with the passivant, it is neutral across the gap": ["HSE06", "r²SCAN"], "bare, it has a deep level in the gap; with the passivant, it is neutral across the gap": ["HISS"]}, "lowest_held_charges_as_the_Fermi_level_rises_through_that_gap": {"bare": {"HSE06": ["0"], "HISS": ["+1", "0"], "TASK": ["0"], "r²SCAN": ["0"]}, "passivated": {"HSE06": ["0"], "HISS": ["0"], "r²SCAN": ["0"]}}, "charge_transition_levels_eV": {"bare": {"+1/0": {"HSE06": -0.01, "HISS": 0.05, "TASK": -0.22, "r²SCAN": -0.26}, "0/−1": {"HSE06": 0.83, "HISS": 1.13, "TASK": 0.8, "r²SCAN": 0.6}}, "passivated": "No deep level was found."}, "agreement_of_the_functionals": {"all_give_the_reaction_with_the_elements_one_sign": true, "all_give_one_effect_on_the_gap": false}, "bare_at_mid-gap_in_HSE06": [{"charge": "0", "net_spin_moment_mu_B": 1, "atoms": [{"atom": "Si91", "bonds_angstrom": {"O97": 1.661, "Si88": 2.328, "Ge81": 2.351}, "bond_angles_degrees": [107.2, 107.5, 112.0], "iao_charge": 0.54, "iao_charge_in_the_clean_stack": 0.69}], "largest_move_of_a_host_atom_angstrom": {"within 5 Å": 0.07, "beyond": 0.04}, "hirshfeld_spins": {"Si91": 0.55}, "hyperfine_couplings_MHz": [{"atom": "Si91", "isotope": "Si-29", "isotropic": -494.7, "principal_values": [-626.2, -430.6, -427.4]}, {"atom": "Si88", "isotope": "Si-29", "isotropic": -34.6, "principal_values": [-48.7, -28.5, -26.6]}, {"atom": "O97", "isotope": "O-17", "isotropic": -26.0, "principal_values": [-39.0, -19.9, -19.2]}, {"atom": "Si80", "isotope": "Si-29", "isotropic": -27.0, "principal_values": [-33.9, -24.4, -22.8]}], "localised_orbitals": [{"eV": -0.42, "spin": "up", "filling": 1.0, "share_on_the_near_atoms": 0.74, "largest_shares": {"Si91": 0.37, "Ge81": 0.08, "Si88": 0.07}}], "included_correction_for_periodic_images_eV": 0.0}], "passivated_in_HSE06": [{"charge": "0", "net_spin_moment_mu_B": 0, "atoms": [{"atom": "P290", "bonds_angstrom": {"O97": 1.661, "Si88": 2.289, "Ge81": 2.336}, "bond_angles_degrees": [102.0, 102.2, 106.1], "iao_charge": 0.36}], "new_bonds_angstrom": {"Ge81–P290": 2.34, "Si88–P290": 2.29, "O97–P290": 1.66}, "largest_move_of_a_host_atom_angstrom": {"within 5 Å": 0.11, "beyond": 0.04}, "included_correction_for_periodic_images_eV": 0.0, "near_atoms_angstrom": {"P290": [0.0, 0.0, 0.0], "O97": [-1.13, -1.15, 0.41], "Si88": [-1.22, 1.42, -1.31], "Ge81": [1.4, -1.18, -1.45], "O129": [-0.85, 0.62, 2.85], "Si94": [-2.24, -2.29, -0.02], "O272": [1.05, -1.31, 2.91], "Si217": [-0.39, -0.8, 3.49], "Si96": [-2.66, 2.5, 0.28], "Si90": [2.54, -2.75, -0.12], "Si80": [-2.66, 0.15, -2.68], "O107": [-1.98, 2.75, 1.76], "O101": [3.03, -1.99, 1.23], "Ge73": [0.07, -2.66, -2.78], "Si175": [-1.11, 2.2, 3.03], "Si75": [0.1, 2.86, -2.66], "Si76": [2.89, 0.22, -2.64]}}], "charges_tried_and_not_held_with_the_passivant": {"r²SCAN": {"+1": "a hole lay in the stack's own filled states, wholly or in part", "−1": "an electron lay in the stack's own empty states, wholly or in part", "−2": "an electron lay in the stack's own empty states, wholly or in part"}}, "run_times": ["r²SCAN relaxation in our DFT code, 8 runs (288 to 289 atoms): 192 to 810 s each on 16 vCPUs (AMD EPYC, Intel Xeon).", "search of the defect's forms with the learned potential PET-MAD, 2 runs (288 atoms): 201 to 291 s each on 16 vCPUs (AMD EPYC, Intel Xeon).", "r²SCAN single point with a search for lower states in our DFT code, 5 runs (288 to 289 atoms): 232 to 1,015 s each on 32 vCPUs (AMD EPYC, Intel Xeon).", "r²SCAN rough single points on the proposed forms in our DFT code, 2 runs (288 atoms): 193 to 286 s each on 16 vCPUs (AMD EPYC, Intel Xeon).", "r²SCAN relaxation in our DFT code, 4 runs (288 atoms): 285 to 980 s each on 32 vCPUs (AMD EPYC, Intel Xeon).", "HSE06 relaxation in our DFT code, 4 runs (288 to 289 atoms): 28 to 46 s each on one H200.", "HSE06 single point with a search for lower states in our DFT code, 4 runs (288 to 289 atoms): 79 to 83 s each on one H200.", "HISS single point with a search for lower states in our DFT code, 4 runs (288 to 289 atoms): 82 to 107 s each on one H200.", "TASK single point with a search for lower states in our DFT code, 4 runs (288 to 289 atoms): 223 to 1,350 s each on 32 vCPUs (AMD EPYC, Intel Xeon).", "HSE06 relaxation in our DFT code (288 atoms): 792 s on 32 vCPUs (AMD EPYC).", "HSE06 single point with a search for lower states in our DFT code (288 atoms): 2,587 s on 60 vCPUs (Intel Xeon).", "HISS single point with a search for lower states in our DFT code (288 atoms): 102 s on one H100."]}